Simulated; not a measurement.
{"formula": "Ru2Si3", "space_group": "Pbcn", "property": "relaxed structure and ground state", "method": {"name": "PBE", "program": "VASP 6.6.1", "in_general": "The crystal is relaxed with density functional theory in VASP, a plane-wave PAW code, using PBE, a GGA functional, with spin. DFT starts from a learned potential's guess (PET-MAD or PET-OMat) where that lies near the starting structure, and from the starting structure too where the guess goes far. A few collinear magnetic orders are tried wherever a moment survives, and the relaxation keeps the starting symmetry unless such an order lowers it. All this is at 0 K, for perfectly ordered crystals, without zero-point energy, spin–orbit coupling, a Hubbard U or long-range dispersion forces. VASP gives the energies, forces and stresses, and our own optimiser moves the atoms and the cell, with the stress corrected for the finite cutoff."}, "structure": {"cell": {"a": 11.129, "b": 9.004, "c": 5.568}, "sites": [["Ru", "4c", 0, 0.0406, 0.25], ["Ru", "4c", 0, 0.5751, 0.25], ["Ru", "8d", 0.2459, 0.1874, 0.237], ["Si", "8d", 0.0735, 0.2071, 0.9441], ["Si", "8d", 0.1309, 0.3937, 0.3954], ["Si", "8d", 0.1801, 0.0632, 0.5879]], "relaxed_in": "PBE", "starting_structure": "a calculated one from the Materials Project", "before_relaxation": {"space_group": "Pbcn", "cell": {"a": 11.091, "b": 8.951, "c": 5.543}, "sites": [["Ru", "4c", 0, 0.0399, 0.25], ["Ru", "4c", 0, 0.5762, 0.25], ["Ru", "8d", 0.2456, 0.1878, 0.2369], ["Si", "8d", 0.0741, 0.2056, 0.9418], ["Si", "8d", 0.1321, 0.3962, 0.3963], ["Si", "8d", 0.1797, 0.0628, 0.5868]]}}, "values": {"volume_Å3_per_atom": 13.95, "density_g_per_cm3": 6.82, "formation_energy_eV_per_atom": -0.618, "band_gap_eV": 0.55, "least_direct_gap_eV": 0.55, "magnetic_order": "none"}, "notes_on_the_results": {"notes": ["Relaxed Ru₂Si₃: space group Pbcn, 40 atoms in the primitive cell, 13.95 Å³ per atom, 6.82 g/cm³", "Neighbours: Ru1 has 8 Si at 2.39 to 2.76 Å and 4 Ru (2 at 2.88 and 2 at 3.04 Å). Ru2 has 6 Si (2 at 2.33, 2 at 2.38 and 2 at 2.47 Å) and 4 Ru (2 at 3.00 and 2 at 3.10 Å). Ru3 has 7 Si at 2.37 to 2.53 Å and 4 Ru (3 at 3.00 and 1 at 3.04 Å). Si1 has 5 Ru at 2.38 to 2.61 Å and 3 Si (1 at 2.65, 1 at 2.71 and 1 at 2.82 Å). Si2 has 4 Ru at 2.33 to 2.47 Å and 2 Si at 2.74 and 2.81 Å. Si3 has 5 Ru at 2.37 to 2.76 Å and 4 Si at 2.65 to 2.82 Å.", "Formation energy: −0.618 eV per atom, from hcp Ru (space group P6_3/mmc) and Si (space group Fd-3m).", "Magnetism: no moments survive from a start with parallel spins.", "Band gap (PBE): 0.55 eV, direct, at Γ."]}, "run_times": {"this_calculation": ["The learned potential PET-MAD, first guess at the structure, which DFT may not use (40 atoms): 13 s on 4 vCPUs (AMD EPYC).", "VASP, PBE single point, 3 runs (40 atoms): from 3.0 min (8 k-points, spin-polarised, light settings) to 7.2 min (64 k-points) on 32 vCPUs, summing to 15 min.", "The learned potential PET-OMat, finite-difference Hessian to precondition DFT's relaxation (40 atoms): 16 s on 4 vCPUs (AMD EPYC).", "VASP, PBE relaxation (40 atoms, 24 k-points, 3 steps): 4.4 min on 32 vCPUs (AMD EPYC).", "VASP, PBE single point with band energies (40 atoms, 54 k-points, bands at 73 k-points): 15 min on 32 vCPUs (AMD EPYC).", "Together these used 18 vCPU-hours."]}}